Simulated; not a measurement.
{"formula": "RaNpS3", "space_group": "Pnma", "property": "electric field gradients and quadrupole couplings", "method": {"name": "r²SCAN+rVV10", "program": "dft", "known_error": "In our tests on 74 crystals, none a known magnet or with a U, 83 quadrupole couplings lay typically 10% from the measured ones, but small ones can be far off, and in four salts with nearly degenerate d orbitals Fe's Mössbauer splittings were mostly 1.6 to 3 times too large."}, "notes": ["The gradients are for atoms at rest. Vzz is the tensor's principal value of largest size. A coupling is the size of eQVzz/h, for the isotope's tabulated quadrupole moment Q (Stone, IAEA, INDC(NDS)-0833, 2021). A site's number counts its element's sites in the structure's order.", "Spin–orbit coupling is left out, which can move the gradients at and beside Np. In our tests it moved some heavy elements' by next to nothing, and Bi's in Bi₂Se₃ by over half.", "We haven't compared a gradient at Ra with measurement, so the known error doesn't cover it.", "The gradients are those of the magnetic state, whose order, uneven filling of the orbitals or slight distortion can give a site a gradient or an asymmetry that the structure's symmetry forbids. Where it makes a site's atoms differ, the largest is given. An NQR line leaves out the hyperfine field of that order, which would split it.", "The remaining notes are on the crystal's structure and ground state.", "Nearly all the compounds of Ra from which the hull is built are copies of like elements' compounds, so a missing competing phase is likelier than usual.", "A partly filled 5f shell has several states in r²SCAN, and a calculation can end in one that is up to 0.1 eV per atom above the lowest, with another gap and another ranking of the magnetic orders.", "The ground state's moments on neptunium are the spins alone, without the orbital moments that spin–orbit coupling brings. The real moments on neptunium, and their order, may be quite different, or they may vanish.", "r²SCAN puts the filled 5f levels of neptunium too high and the empty ones too low, so the real gap may be much wider than r²SCAN's.", "With spin–orbit coupling a gap in r²SCAN+rVV10 is usually too narrow, so it needn't be nearer the real one than the gap without.", "r²SCAN+rVV10 can choose the wrong magnetic order, or give one to a crystal that really has none."], "caution": "The crystal's structure or ground state is in some doubt; see the notes after the results.", "structure": {"cell": {"a": 7.413, "b": 10.441, "c": 7.36}, "sites": [["Ra", "4c", 0.0417, 0.25, 0.4909], ["Np", "4a", 0, 0, 0], ["S", "4c", 0.4897, 0.25, 0.5697], ["S", "8d", 0.2119, 0.5369, 0.7121]], "relaxed_in": "r²SCAN+rVV10", "starting_structure": "a guess, made by putting other elements into another crystal's structure, with its cell estimated from like compounds, by learned potentials and a fit to DFT's volumes"}, "values": {"sites": {"Ra": {"Vzz_1e21_V_per_m2": -9.09, "asymmetry": 0.69}, "Np": {"Vzz_1e21_V_per_m2": null}, "S1": {"Vzz_1e21_V_per_m2": 0.46, "asymmetry": 0.74, "Vzz_axis": "at 90° to its shortest bond (to Np)", "isotope": "33S", "quadrupole_coupling_size_MHz": 0.764, "highest_NQR_line_MHz": 0.416}, "S2": {"Vzz_1e21_V_per_m2": 1.02, "asymmetry": 0.25, "Vzz_axis": "at 82° to its shortest bond (to Np)", "isotope": "33S", "quadrupole_coupling_size_MHz": 1.72, "highest_NQR_line_MHz": 0.867}}}, "ground_state": {"method": "r²SCAN+rVV10", "program": "dft", "energy_above_hull_meV_per_atom": 0, "magnetic_order": "ferromagnetic", "kind_of_order_is_decided_in_this_method": false}, "notes_on_the_results": {"notes": ["In 10²¹ V/m², Vzz comes out as +2.19 (asymmetry 0.72) at Np. That isn't given as a value, since the f shell may be partly filled, and this calculation can't be relied on for which of its orbitals are filled.", "By Löwdin's projections, S1's p orbital along the axis of Vzz holds 1.57 electrons, and the two across it 1.52 each on average; S2's p orbital along the axis of Vzz holds 1.57 electrons, and the two across it 1.53 each on average. These counts move charge from anions to cations, so they compare only between sites with like neighbours, and to about 0.03 electron. In our tests an imbalance of under 0.2 electron followed the gradient poorly.", "The remaining notes are on the crystal's structure and ground state.", "The magnetic order is undecided, since the lowest states are too close to rank with confidence.", "The gap depends on the order: in r²SCAN+rVV10 and on the same k-points, another state, with opposed spins and no net moment, has a gap that is 0.16 eV wider."]}, "run_times": {"this_property": ["r²SCAN+rVV10 single point with electric field gradients (20 atoms, 64 k-points, spin-polarised): 4.5 min on 16 vCPUs (Intel Xeon).", "r²SCAN+rVV10 single point (20 atoms, 64 k-points, spin-polarised): 4.5 min on 16 vCPUs (Intel Xeon).", "Together these used 2.4 vCPU-hours."]}}